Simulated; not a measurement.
{"step": "CH3NC(CH)N* → CH3NCCH* + N*", "face": "θ-CuAl₂(101)", "about": "Part of a network of reactions for the thermal atomic layer deposition of CuAl2 on itself. The slab was cut from the crystal at rev-vdW-DF2's lattice (a = 6.044, c = 4.870 Å), and is 6.3 Å thick, with its lowest 42% of atoms held and Al and Cu outermost. In rev-vdW-DF2 its surface energy is 20% above that of the lowest face that was tried, (001), at chemical potentials midway between those of the film's equilibria with its two neighbouring solids. In rev-vdW-DF2's tests of this slab with Cl, CO and an adatom, a finer k-mesh than the energies' moved an energy of adsorption by up to 0.03 eV (2.5%), a wider cell (where the site was the same) by 0.01 eV (1.1%), and more held layers by 0.11 eV (10.4%), where the percentages are of those energies' mean size. By rev-vdW-DF2's static energies this ending would take up more Al even at the film's Al-poor limit, so a lone fragment here binds to a face that would probably be partly covered. The film is taken to be this form of the crystal, though it may grow in another, or be amorphous.", "method": "Plane-wave PAW DFT in our DFT code. rev-vdW-DF2 made the structures and vibrations, from starts that learned potentials proposed, and r²SCAN+rVV10, optB88-vdW and RPBE are single points on those structures. optB88-vdW is close kin to rev-vdW-DF2, so their agreement shows little, and RPBE has no dispersion, so it binds large fragments too weakly. A star marks what is adsorbed. Each fragment is alone in its cell on a clean face, where a film that grows is crowded and rough. Energies are electronic, with no zero-point energy unless they say so. The slab is Al48Cu24, with its lowest 30 atoms held, in a cell of 1.41 nm² by 22.5 Å, with a dipole correction. Its k-mesh is 2×2 shifted for structures and 3×3 shifted for energies, which are extrapolated from a Gaussian smearing of 0.2 eV. Each energy had a search for lower electronic states. rev-vdW-DF2's also tested for a magnet, and the other methods have spin only where it found one. Wavenumbers are with the slab held still, so by the reduced mass the stretch of a bond to one of its atoms is too low, by up to about half where that atom is much the lighter. Reactants and products are each at their lowest found, and apart, from runs that aren't among those timed here. Atoms count as bonded within 1.22 times the sum of their covalent radii plus 0.1 Å, and hollows of different stacking aren't told apart.", "search": "The learned potential PET-MAD began 18 scans and 40 guesses with the bonds half made, and refined the lowest, which it also tried at 24 other places. Another learned potential climbed from 32 copies of the lowest tops. DFT tried 2 of the lowest paths, and a lower one may exist. Moves between sites and conformers are taken to be faster than the step. One calculator jumped between all these structures, which is the likely cause of any warning on its trajectory's energy.", "known_errors": ["Against 15 barriers of small molecules on Ru, Rh, Ir and NiAl, derived from measurements (three are those of functionals that match molecular beams, one of them RPBE), the mean absolute error was 0.41 eV (46% of the mean size) in rev-vdW-DF2, 0.50 (55%) in r²SCAN+rVV10, 0.35 (39%) in optB88-vdW and 0.16 (18%) in RPBE. On average rev-vdW-DF2 put the 7 from the gas 0.56 eV (77%) too low, the 5 splittings on the surface 0.29 eV (31%) too low and the 3 recombinations 0.28 eV (22%) too high. In rev-vdW-DF2, 29 differences between them of over 0.2 eV (0.87 on average) were 58% off, and 86% had the right sign. So rev-vdW-DF2 missed our pass mark (0.2 eV and 25%, with differences under 50% off and 85% right in sign). RPBE met it. Trends between faces are barely tested. No measured case had a halogen, a precursor or a large ligand, or was on Mo or a silicide.", "A random 162 steps were searched again on PET-MAD alone, about three times as hard and from another seed. In rev-vdW-DF2 its top was over 0.1 eV lower (about 14% of a typical barrier) in 24, and that much higher in 11. Only 10 of the lower ones were converged saddles that lead to the products, and those were at most 0.5 eV lower.", "As a test of the program alone, VASP made r²SCAN+rVV10 single points on the same structures for 1099 steps of smaller fragments without spin. Its barriers differed from our DFT code's by a mean 0.004 eV (0.6% of their mean size), and by at most 0.03."], "outcome": "The top is a saddle that was converged on DFT's forces, with a negative curvature along its mode. DFT relaxations from its two sides gave the structures before and after it. Those could stop at 0.05 eV/Å, so either may be a shelf and no true minimum.", "top_above_the_reactants_eV": {"rev-vdW-DF2": 1.18, "r²SCAN+rVV10": 1.2, "optB88-vdW": 1.1, "RPBE": 1.16, "range": "0.10 eV, 9% of their mean size (0.10 eV without RPBE)"}, "reaction_energy_eV": {"rev-vdW-DF2": 0.53, "r²SCAN+rVV10": 0.51, "optB88-vdW": 0.46, "RPBE": 0.77, "range": "0.31 eV, 55% of their mean size (0.07 eV without RPBE)", "signs": "agree"}, "rates": {"about": "By transition-state theory, at kT/h over the highest in free energy of the top and the two sides, with no tunnelling, diffusion or count of equivalent paths. Where two fragments meet, a constant is per site, and is to be multiplied by both coverages. The adsorbate's atoms vibrate harmonically on a rigid slab, with imaginary modes and those under 50 cm⁻¹ raised to that, which understates the entropy of what is loosely bound.", "°C": [200, 300, 400], "forward": {"rev-vdW-DF2_zero_point_change_to_the_top_eV": -0.1, "rev-vdW-DF2_prefactor_over_the_top_at_300_°C_per_s": "4.4e+13", "log10_rate_constant_per_s": {"rev-vdW-DF2": [2.0, 4.1, 5.6], "r²SCAN+rVV10": [1.8, 4.0, 5.5], "optB88-vdW": [2.8, 4.8, 6.2], "RPBE": [2.2, 4.3, 5.8], "range": [1.0, 0.8, 0.7], "range_without_RPBE": [1.0, 0.8, 0.7]}}, "backward": {"rev-vdW-DF2_zero_point_change_to_the_top_eV": -0.02, "rev-vdW-DF2_prefactor_over_the_top_at_300_°C_per_s": "5.9e+13", "log10_rate_constant_per_s": {"rev-vdW-DF2": [7.0, 8.2, 9.1], "r²SCAN+rVV10": [6.6, 7.9, 8.8], "optB88-vdW": [7.2, 8.4, 9.2], "RPBE": [9.8, 10.5, 11.1], "range": [3.2, 2.6, 2.3], "range_without_RPBE": [0.6, 0.5, 0.4]}}}, "in_rev-vdW-DF2": {"apart": {"CH3NC(CH)N*": "C to 1 Al and 1 Cu; C to 1 Al; N to 3 Al; N to 1 Al", "CH3NCCH*": "C to 2 Al and 1 Cu; C to 2 Al; N to 1 Al and 1 Cu", "N*": "N to 4 Al"}, "along_the_path": {"before": {"eV_against_the_top_on_the_structures_mesh": -1.17, "parting_C3–N4_Å": 1.43, "bonded": "C to 1 Al and 1 Cu; C to 1 Al; N to 3 Al; N to 1 Al"}, "top": {"eV_against_the_top_on_the_structures_mesh": 0.0, "parting_C3–N4_Å": 2.15, "bonded": "C to 1 Al and 1 Cu; C to 1 Al; N to 4 Al; N to 1 Al"}, "after": {"eV_against_the_top_on_the_structures_mesh": -0.32, "parting_C3–N4_Å": 2.76, "bonded": "C to 1 Al and 1 Cu; N to 4 Al; N to 1 Al"}}, "at_the_top": {"bonds_to_the_slab_Å": {"C1–Al(s)": [2.03], "C1–Cu(s)": [2.16], "C3–Al(s)": [2.52], "N4–Al(s)": [1.88, 1.9, 1.95, 1.98], "N5–Al(s)": [1.97]}, "own_bonds_Å": {"C1–H2": 1.09, "C1–C3": 1.33, "C3–N5": 1.28, "N5–C6": 1.47, "C6–H7": 1.1, "C6–H8": 1.1, "C6–H9": 1.1}, "bader_charge_e": -3.31, "bader_charges_e": {"C1": -0.55, "H2": 0.09, "C3": 0.46, "N4": -2.32, "N5": -1.39, "C6": 0.33, "H7": 0.03, "H8": 0.03, "H9": 0.03}, "work_function_eV": {"clean": 4.6, "with_it": 4.07}, "d_band_centre_of_the_bonded_atoms_when_clean_eV": -3.3, "largest_move_of_a_slab_atom_Å": 0.91, "wavenumbers_cm-1": "311i 57 94 140 182 239 258 357 428 508 555 593 613 635 863 944 1080 1093 1171 1388 1427 1441 1709 2929 2999 3026 3065", "structure_Å": "C1 0.00 0.00 1.50; H2 0.56 0.23 2.41; C3 -1.06 -0.80 1.48; N4 -2.00 -0.20 -0.36; N5 -1.91 -1.74 1.72; C6 -1.64 -2.72 2.79; H7 -0.63 -3.14 2.70; H8 -1.75 -2.24 3.77; H9 -2.38 -3.53 2.70; Cu(s) 1.06 -0.83 -0.19; Al(s) -0.68 1.22 0.02; Al(s) -1.08 -0.78 -1.91; Al(s) -3.44 1.01 -0.45; Al(s) -2.97 -1.84 0.06"}}, "notes_on_the_results": {"doubts": ["N* moves an atom of the slab by 0.82 Å, so it doesn't simply lie on the face as that was cut.", "The top moves an atom of the slab by 0.91 Å, so it doesn't simply lie on the face as that was cut."]}, "run_times": ["a search for a fragment's poses with the learned potential PET-MAD (81 atoms): 796 s on 16 vCPUs (AMD EPYC).", "a search for a step's saddles with the learned potential PET-MAD (81 atoms): 517 s on 16 vCPUs (Intel Xeon).", "rev-vdW-DF2 search for a saddle and its ends in our DFT code, with the learned potential PET-MAD choosing the steps (81 atoms): 443 s on 16 vCPUs (AMD EPYC).", "rev-vdW-DF2 relaxation of a slab in our DFT code (72 atoms): 53 s on 16 vCPUs (Intel Xeon).", "rev-vdW-DF2 single point on a slab in our DFT code, with a search for lower electronic states, 3 runs (72 to 81 atoms): 18 to 276 s each on 16 vCPUs (AMD EPYC, Intel Xeon).", "r²SCAN+rVV10 single point on a slab in our DFT code, with a search for lower electronic states, 2 runs (72 to 81 atoms): 126 to 152 s each on 16 vCPUs (AMD EPYC, Intel Xeon).", "optB88-vdW single point on a slab in our DFT code, with a search for lower electronic states, 2 runs (72 to 81 atoms): 28 to 129 s each on 16 vCPUs (AMD EPYC, Intel Xeon).", "RPBE single point on a slab in our DFT code, with a search for lower electronic states, 2 runs (72 to 81 atoms): 21 to 52 s each on 16 vCPUs (AMD EPYC).", "searches for saddles and their ends with a learned potential, and not DFT (81 atoms): 10 s on one shared H100.", "rev-vdW-DF2 force constants of an adsorbate by finite differences in our DFT code, 2 runs (81 atoms): 305 to 764 s each on 16 vCPUs (AMD EPYC, Intel Xeon)."]}